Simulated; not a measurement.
{"formula": "Cs2Bi2US6", "space_group": "C2/m", "property": "effective masses", "method": {"name": "r²SCAN+rVV10 without spin–orbit coupling or phonons, as the bare bands' conductivity masses, averaged over each edge's carriers at 300 K", "program": "The DFT code and BoltzTraP2 26.3.1"}, "notes": ["A carrier's mass is the harmonic mean over directions.", "The distance to the next band is the least at one k-point, among the states within 0.1 eV of the edge.", "The moments are held in their order, which a real crystal may have lost at 300 K. Another order, even of nearly the same energy, can halve or double a heavy mass.", "Values are capped at 50 mₑ. A heavier mass is only rough, and the interpolation's noise can make it far too light.", "In reality an actinide's 5f bands are much changed by spin–orbit coupling and by correlation, which are left out, so the figures for any edge that is made of them are only a rough guide.", "The remaining notes are on the crystal's structure and ground state.", "A partly filled 5f shell has several states in r²SCAN, and a calculation can end in one that is up to 0.1 eV per atom above the lowest, with another gap and another ranking of the magnetic orders.", "The ground state's moments on uranium are the spins alone, without the orbital moments that spin–orbit coupling brings. The real moments on uranium, and their order, may be quite different, or they may vanish.", "r²SCAN puts the filled 5f levels of uranium too high and the empty ones too low, so the real gap may be much wider than r²SCAN's.", "The ground state's two gaps alone don't show whether spin–orbit coupling has inverted the bands.", "With spin–orbit coupling a gap in r²SCAN+rVV10 is usually too narrow, unless the bands are inverted, so it needn't be nearer the real one than the gap without.", "r²SCAN+rVV10 can choose the wrong magnetic order, or give one to a crystal that really has none."], "caution": "Some of these results are doubtful; see the notes after them.", "values": {"electron_mass_mₑ": 21, "electron_masses_by_direction_mₑ": {"along a": 12, "along b": 19, "normal to the ab plane": "over 50"}, "electron_density_of_states_mass_mₑ": 9.7, "effective_density_of_conduction_states_at_300_K_per_cm3": 7.6e+20, "distance_to_the_next_conduction_band_of_its_spin_eV": 0.0, "hole_mass_mₑ": 24, "hole_masses_by_direction_mₑ": {"along a": 9.0, "normal to the ab plane": "over 50", "along b": "over 50"}, "hole_density_of_states_mass_mₑ": 10, "effective_density_of_valence_states_at_300_K_per_cm3": 8.3e+20, "distance_to_the_next_valence_band_of_its_spin_eV": 0.0}, "structure": {"cell": {"a": 7.088, "b": 12.218, "c": 8.525, "beta": 106.63}, "sites": [["Cs", "4g", 0, 0.1705, 0], ["Bi", "4h", 0, 0.3325, 0.5], ["U", "2c", 0, 0, 0.5], ["S", "4i", 0.2581, 0, 0.317], ["S", "8j", 0.2261, 0.1611, 0.6847]], "relaxed_in": "r²SCAN+rVV10", "starting_structure": "a calculated one from the Alexandria database"}, "ground_state": {"method": "r²SCAN+rVV10", "program": "dft", "energy_above_hull_meV_per_atom": 0, "magnetic_order": "antiferromagnetic"}, "notes_on_the_results": {"notes": ["Spin–orbit coupling, which is left out, takes much of r²SCAN+rVV10's gap, so the real masses may be far from these, and even several times lighter.", "Electrons: 12.2 mₑ along a, 19.2 along b and 99 normal to the ab plane, with a harmonic mean of 20.8. Their density-of-states mass, with all bands and valleys, is 9.72 mₑ. At the edge's own wavevector, the next band of its spin lies 0.09 eV higher. Among the states within 0.1 eV of the edge, that vertical distance falls to zero.", "Holes: 8.99 mₑ along a, 94 normal to the ab plane and 180 along b, with a harmonic mean of 23.6. Their density-of-states mass, with all bands and valleys, is 10.3 mₑ. At the edge's own wavevector, the next band of its spin lies 0.10 eV lower. Among the states within 0.1 eV of the edge, that vertical distance falls to zero.", "HSE06 puts a band edge in another valley, so the masses may differ from these.", "The gap of these bands, 1.05 eV, is well under HSE06's, 2.70, so their edges may be other states than the real ones, or have other shapes.", "The magnetic cell is twice as large as the crystal's primitive cell. That folds the bands, so the next band can be the same one, brought from another wavevector.", "The remaining notes are on the crystal's structure and ground state.", "The spins lie 7.1 Å or more apart and hardly couple, so they would be paramagnetic at all but the lowest temperatures."], "on_the_method": {"known_error": "We have no test on magnets or on bands as narrow as its electrons' and holes', whose masses depend strongly on the functional, and whose real carriers often hop as small polarons."}}, "run_times": {"this_property": ["r²SCAN+rVV10 single point with band energies, 4 runs (22 atoms, 64 k-points, spin-polarised): from 1.9 min (bands at 32 k-points) to 6.6 min (bands at 320 k-points) on 16 vCPUs (Intel Xeon), summing to 15 min.", "BoltzTraP2, band interpolation and Boltzmann transport (22 atoms, 12 bands, 86 irreducible k-points): 3 s on 4 vCPUs (AMD EPYC).", "Together these used 3.9 vCPU-hours."]}}